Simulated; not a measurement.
{"formula": "Tl3AsO4", "space_group": "P6_3", "property": "Seebeck coefficient against doping and temperature", "of": {"carriers": "holes"}, "method": {"name": "Boltzmann equation at a constant relaxation time, on HSE06's bands with spin–orbit coupling, as our own script fitted them to its levels and r²SCAN's", "program": "The DFT code and BoltzTraP2 26.3.1", "known_error": "In our only tests with gaps over 1 eV in r²SCAN, on three oxides and TiCoSb, whose gaps reach 2.2 eV, it fell short of all 14 measured coefficients, typically by a third."}, "notes": ["BoltzTraP2 interpolated the bands from 222 k-points that symmetry leaves distinct, and misses further points near the edges by about 2 meV.", "Each mass is that of one parabolic band with as many holes and the same conductivity or Seebeck coefficient.", "The values without an axis are for grains of all orientations side by side.", "While one sign of carrier conducts, the coefficient depends on how the relaxation time changes with energy, and not on its length. The second set of values has scattering in proportion to the density of states, which in doped crystals missed measurements by more, nearly always falling short, and sometimes had the wrong sign.", "The highest power factor is sought among the dopings of 10¹⁷ to 10²¹ per cm³ that give the coefficient the carriers' own sign, and leave the Fermi level within 0.5 eV of the gap.", "Doping only moves the Fermi level in the static crystal's bands, which is crude at 10²¹ per cm³. Phonon drag and polarons are left out, and whether the crystal can be so doped or so heated isn't calculated.", "The remaining notes are on the crystal's structure and ground state.", "The gap in r²SCAN is typically 20 to 30% too narrow, by our tests."], "structure": {"cell": {"a": 8.737, "c": 5.206}, "sites": [["Tl", "6c", 0.089, 0.3623, 0], ["As", "2b", "1/3", "2/3", 0.4849], ["O", "2b", "1/3", "2/3", 0.1552], ["O", "6c", 0.1249, 0.5253, 0.5853]], "relaxed_in": "r²SCAN", "starting_structure": "a calculated one from the Materials Project"}, "values": {"net_doping_per_cm3": [1e+18, 1e+19, 1e+20, 1e+21], "seebeck_coefficient_microvolt_per_K": {"300 K": [650, 451, 254, 72], "600 K": [709, 511, 313, 119], "900 K": [744, 546, 347, 152]}, "seebeck_coefficient_with_scattering_by_density_of_states_microvolt_per_K": {"300 K": [627, 429, 236, 66], "600 K": [696, 498, 300, 109], "900 K": [730, 532, 334, 138]}, "seebeck_coefficient_by_axis_microvolt_per_K": {"a": {"300 K": [641, 443, 244, 65], "600 K": [697, 499, 301, 105], "900 K": [730, 532, 333, 136]}, "c": {"300 K": [658, 460, 262, 77], "600 K": [720, 521, 323, 129], "900 K": [754, 556, 358, 162]}}, "conductivity_over_relaxation_time_1e18_per_ohm_m_s": {"300 K": [0.019, 0.19, 1.9, 16], "600 K": [0.016, 0.16, 1.6, 14], "900 K": [0.015, 0.15, 1.4, 13]}, "conductivity_over_relaxation_time_by_axis_1e18_per_ohm_m_s": {"a": {"300 K": [0.014, 0.14, 1.4, 10], "600 K": [0.011, 0.11, 1.1, 9.2], "900 K": [0.0094, 0.094, 0.92, 7.9]}, "c": {"300 K": [0.028, 0.28, 2.8, 27], "600 K": [0.027, 0.27, 2.6, 25], "900 K": [0.025, 0.25, 2.5, 24]}}, "fermi_level_below_the_valence_band_top_eV": {"300 K": [-0.14, -0.08, -0.01, 0.09], "600 K": [-0.32, -0.2, -0.08, 0.08], "900 K": [-0.52, -0.34, -0.16, 0.05]}, "conductivity_mass_in_electron_masses": {"300 K": [1.5, 1.5, 1.5, 1.8], "600 K": [1.7, 1.7, 1.7, 2.0], "900 K": [1.9, 1.9, 2.0, 2.1]}, "seebeck_mass_in_electron_masses": {"300 K": [3.4, 3.3, 3.2, 2.5], "600 K": [2.7, 2.7, 2.6, 2.2], "900 K": [2.3, 2.3, 2.3, 2.1]}, "highest_power_factor_over_relaxation_time_1e10_W_per_m_K2_s": {"300 K": 14, "600 K": 24, "900 K": 31}, "doping_at_that_power_factor_per_cm3": {"300 K": 3e+20, "600 K": 5e+20, "900 K": 7e+20}, "seebeck_coefficient_at_that_power_factor_microvolt_per_K": {"300 K": 172, "600 K": 179, "900 K": 180}, "gap_of_these_bands_eV": 3.29}, "ground_state": {"method": "r²SCAN", "program": "dft", "energy_above_hull_meV_per_atom": 0, "magnetic_order": "none"}, "notes_on_the_results": {"notes": ["The bands are r²SCAN's, corrected by a fit to HSE06's own levels at 36 k-points. Near the edges the fit misses a point that is left out of it by about 2 meV, on average.", "The bands have a gap of 3.29 eV, against a gap of 2.80 eV in r²SCAN with spin–orbit coupling.", "Within 0.3 eV of their top, the valence bands have maxima at a point near k = (0.31, 0.08, 0) (one valley). Here k is in the reciprocal axes of the conventional cell. Valleys with a barrier of under 15 meV between them count as one."]}, "run_times": {"this_property": ["r²SCAN+SOC single point with band energies, 6 runs (16 atoms, 45 k-points): from 16 s (bands at 6 k-points) to 63 s (bands at 72 k-points) on 16 vCPUs (AMD EPYC), summing to 3.9 min.", "Gaussian-process model of a hybrid's correction to the bands, 3 runs: 1 to 2 s each on 4 vCPUs, summing to 4 s.", "HSE06+SOC single point with band energies, 3 runs (16 atoms, 16 k-points, light settings): from 3.1 min (bands at 9 k-points) to 4.2 min (bands at 12 k-points) on 32 vCPUs (AMD EPYC), summing to 11 min.", "BoltzTraP2, band interpolation and Boltzmann transport (16 atoms, 20 bands, 222 irreducible k-points): 4 s on 4 vCPUs (Intel Xeon).", "BoltzTraP2, band interpolation and search for valleys (16 atoms, 20 bands, 222 irreducible k-points): 3 s on 4 vCPUs (Intel Xeon).", "Together these used 6.9 vCPU-hours."]}}